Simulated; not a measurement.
{"formula": "LaMg4Co", "space_group": "Pmma", "property": "Bader charges", "method": {"name": "r²SCAN, with Bader's analysis of the density", "program": "our DFT code", "known_error": "In our tests on over 100 crystals, our DFT code's and VASP's mean charges of an element differed by 0.01 e in the median, and by about 0.3 e at most, in perchlorates, where our DFT code's match a calculation with all the electrons."}, "notes": ["Sites are numbered by element in the order of the structure's list, and are given only where an element's atoms differ by 0.05 e or more.", "A Bader charge is not an oxidation state: in a salt it's usually smaller, and in an alloy it also counts how the atoms share the space.", "Our own script averages the atoms' charges, and gives any maximum of the density on a bond between two like atoms of a non-metal or metalloid to those atoms.", "Electrons between the atoms, as in an electride, count as an atom's unless the density has a maximum there.", "The remaining notes are on the crystal's structure and ground state.", "r²SCAN puts the magnetic metals Cr, Fe and Co too low in energy beside many of their compounds, so one that has been made can seem unstable, most of all where that element is among its competing phases."], "structure": {"cell": {"a": 8.185, "b": 4.617, "c": 7.195}, "sites": [["La", "2e", 0.25, 0, 0.4427], ["Mg", "2a", 0, 0, 0], ["Mg", "2f", 0.25, 0.5, 0.0421], ["Mg", "4j", 0.0601, 0.5, 0.7086], ["Co", "2e", 0.25, 0, 0.7543]], "relaxed_in": "r²SCAN", "starting_structure": "a calculated one from the Alexandria database"}, "values": {"mean_charges_e": {"La": 0.87, "Mg": 0.83, "Co": -3.86}, "charges_of_unlike_sites_e": {"Mg1": 1.19, "Mg2": 0.21, "Mg3": 0.96}, "mean_basin_volumes_Å3": {"La": 28.6, "Mg": 14.3, "Co": 46.9}, "electrons_outside_the_atoms_per_formula_unit": 0.31}, "ground_state": {"method": "r²SCAN", "program": "our DFT code", "energy_above_hull_meV_per_atom": 100, "magnetic_order": "none"}, "notes_on_the_results": {"notes": ["The density has maxima away from the nuclei, whose 0.31 electrons per formula unit belong to no atom.", "The basins leave out 2% of the cell, where the density is under 0.001 electrons per bohr³ or belongs to no atom."]}, "run_times": {"this_property": ["Our DFT code, r²SCAN single point with Bader charges (12 atoms, 320 k-points): 59 s on 4 vCPUs (AMD EPYC)."]}}